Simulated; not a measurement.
{"formula": "Fr3Ag3Bi2", "space_group": "R-3m", "property": "effective masses", "method": {"name": "r²SCAN+rVV10 without spin–orbit coupling or phonons, as the bare bands' conductivity masses, averaged over each edge's carriers at 300 K", "program": "The DFT code and BoltzTraP2 26.3.1", "known_error": "Without spin–orbit coupling, masses in compounds of Tl, Pb, Bi, Po or At can be far off, and in our tests on two lead chalcogenides were about four times the measured ones or more."}, "notes": ["A carrier's mass is the harmonic mean over directions.", "The distance to the next band is the least at one k-point, among the states within 0.1 eV of the edge.", "Spin–orbit coupling on its heavy atoms can change the masses markedly.", "Coordinates of k are in the reciprocal axes of the conventional cell.", "The remaining notes are on the crystal's structure and ground state.", "Nearly all the compounds of Fr from which the hull is built are copies of like elements' compounds, so a missing competing phase is likelier than usual.", "The gap in r²SCAN+rVV10 is typically 20 to 30% too narrow, by our tests.", "With spin–orbit coupling a gap in r²SCAN+rVV10 is usually too narrow, so it needn't be nearer the real one than the gap without."], "values": {"electron_mass_mₑ": 0.21, "electron_masses_by_direction_mₑ": {"in the ab plane": 0.23, "along c": 0.18}, "electron_density_of_states_mass_mₑ": 0.21, "effective_density_of_conduction_states_at_300_K_per_cm3": 2.5e+18, "conduction_bottom_at": "Γ", "distance_to_the_next_conduction_band_eV": 0.53, "hole_mass_mₑ": 0.72, "hole_masses_by_direction_mₑ": {"in the ab plane": 0.67, "along c": 0.83}, "hole_density_of_states_mass_mₑ": 2.7, "effective_density_of_valence_states_at_300_K_per_cm3": 1.1e+20, "valence_top_at": "near k = (0.22, 0.39, 1)", "distance_to_the_next_valence_band_eV": 0.12}, "structure": {"cell": {"a": 6.773, "c": 23.528}, "sites": [["Fr", "3a", 0, 0, 0], ["Fr", "6c", 0, 0, 0.4151], ["Ag", "9d", 0.5, 0, 0.5], ["Bi", "6c", 0, 0, 0.2506]], "relaxed_in": "r²SCAN+rVV10", "starting_structure": "a guess, made by putting other elements into another crystal's structure, with its cell estimated from like compounds, by learned potentials and a fit to DFT's volumes"}, "ground_state": {"method": "r²SCAN+rVV10", "program": "dft", "energy_above_hull_meV_per_atom": 22, "magnetic_order": "none"}, "run_times": {"this_property": ["r²SCAN+rVV10 single point with band energies (8 atoms, 36 k-points, bands at 28 k-points): 36 s on 4 vCPUs (Intel Xeon).", "r²SCAN+rVV10 single point with band energies, 5 runs (8 atoms, 36 k-points): from 13 s (bands at 179 k-points) to 34 s (bands at 247 k-points) on 16 vCPUs, summing to 2.1 min.", "BoltzTraP2, band interpolation and Boltzmann transport (8 atoms, 4 bands, 621 irreducible k-points): 15 s on 4 vCPUs (AMD EPYC).", "Together these used 38 vCPU-minutes."]}}